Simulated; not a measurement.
{"series": "Ions by the loss of H from BHₙ(OH2), in the gas", "what_changes": "the number of H ligands, n", "about": "These values are gathered from the members' own records, and the series may have further members that aren't given here. A pair of members is compared in the methods that have both. The methods disagree on it if two put it in opposite orders, each by more than any stated margin, and it's otherwise too close to tell if one is within that margin. Signs are counted likewise. A percentage is null where the mean size is within the margin. Agreement between methods doesn't show that they're right.", "quantities": [{"quantity": "the threshold at 0 K of dissociative attachment, with the electron on what is lost, in eV", "methods_and_checks": ["A threshold is the least energy that an electron has to bring for the parts at rest, with no barrier or resonance calculated, and a negative one means that the step gives out energy. Single points in PySCF, in a triple-zeta basis with diffuse functions (quadruple zeta for CCSD(T)), on ωB97X-D3(BJ) structures, with a shared spin–orbit shift and, unless the value is vertical, zero-point energy. A member may never have been made. Each ion has the lowest form that any start reached. Other isomers weren't searched for, and may lie lower. Thresholds of attachment aren't checked against measurements."], "agreement": {"margin": 0.05, "all methods": {"on_each_pair's_order": {"agree": 2, "disagree": 0, "too_close_to_tell": 1}}, "PBE0-D3(BJ) against ωB97M-V": {"on_each_pair's_order": {"agree": 2, "disagree": 0, "too_close_to_tell": 1}, "mean_difference": 0.113, "mean_absolute_difference_as_percent_of_the_mean_size": 4.6}, "r²SCAN-D4 against ωB97M-V": {"on_each_pair's_order": {"agree": 2, "disagree": 0, "too_close_to_tell": 1}, "mean_difference": 0.0533, "mean_absolute_difference_as_percent_of_the_mean_size": 7.8}, "B2GP-PLYP-D3(BJ) against ωB97M-V": {"on_each_pair's_order": {"agree": 2, "disagree": 0, "too_close_to_tell": 1}, "mean_difference": 0.213, "mean_absolute_difference_as_percent_of_the_mean_size": 6.8}, "CCSD(T) against ωB97M-V": {"on_each_pair's_order": {"agree": 2, "disagree": 0, "too_close_to_tell": 1}, "mean_difference": 0.01, "mean_absolute_difference_as_percent_of_the_mean_size": 1.2}}}, {"quantity": "the threshold at 0 K of dissociative ionisation, in eV"}, {"quantity": "the threshold at 0 K of dissociative attachment, with the electron on what remains, in eV", "methods_and_checks": ["A threshold is the least energy that an electron has to bring for the parts at rest, with no barrier or resonance calculated, and a negative one means that the step gives out energy. Single points in PySCF, in a triple-zeta basis with diffuse functions (quadruple zeta for CCSD(T)), on ωB97X-D3(BJ) structures, with a shared spin–orbit shift and, unless the value is vertical, zero-point energy. A member may never have been made. Each ion has the lowest form that any start reached. Other isomers weren't searched for, and may lie lower. Thresholds of attachment aren't checked against measurements."], "agreement": {"margin": 0.05, "all methods": {"on_each_pair's_order": {"agree": 3, "disagree": 0}}, "PBE0-D3(BJ) against ωB97M-V": {"on_each_pair's_order": {"agree": 3, "disagree": 0}, "mean_difference": 0.0733, "mean_absolute_difference_as_percent_of_the_mean_size": 7.2}, "r²SCAN-D4 against ωB97M-V": {"on_each_pair's_order": {"agree": 3, "disagree": 0}, "mean_difference": -0.0567, "mean_absolute_difference_as_percent_of_the_mean_size": 5.6}, "B2GP-PLYP-D3(BJ) against ωB97M-V": {"on_each_pair's_order": {"agree": 3, "disagree": 0}, "mean_difference": -0.0967, "mean_absolute_difference_as_percent_of_the_mean_size": 9.5}, "CCSD(T) against ωB97M-V": {"on_each_pair's_order": {"agree": 3, "disagree": 0}, "mean_difference": -0.00333, "mean_absolute_difference_as_percent_of_the_mean_size": 2.3}}}]}